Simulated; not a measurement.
{"formula": "MnSnF4", "space_group": "P-1", "property": "electronic permittivity and Born charges", "method": {"name": "HSE06 perturbation theory, with the ions held, on the structure from r²SCAN+U (U = 1.7 eV on Mn), in its magnetic order", "program": "dft", "known_error": "In our tests of HSE06 on 15 magnetic insulators, beside four in which it gave no value or didn't finish, the electronic permittivity was typically 6% from the measured one, and no crystal's mean error was much over 10%, except in two compounds of Eu, whose values were 20 and 51% too high."}, "notes": ["The indices and the reflectance, at normal incidence, hold well below the gap and above the vibrations, and the polarisability is by Clausius and Mossotti's relation. A single permittivity is a mean over directions, and the single index and the reflectance follow from the mean electronic permittivity. The principal indices are listed lowest first, and the birefringence is their spread.", "Tensors have x along a and y in the plane of a and b, and a Born tensor is that of the atom at its site's listed position, with a row for each direction of the field. An element's sites are numbered in the structure's order.", "The structure's stability wasn't tested in HSE06.", "The values leave out spin–orbit coupling.", "The remaining notes are on the crystal's structure and ground state.", "In our tests on five chlorides and bromides, the gap in r²SCAN with a U was up to 1.5 eV too narrow. We have tested no fluoride, whose gap may be several eV too narrow.", "r²SCAN+U can choose the wrong magnetic order, or give one to a crystal that really has none."], "values": {"electronic_permittivity": 2.93, "refractive_index": 1.71, "principal_refractive_indices": [1.673, 1.718, 1.745], "birefringence": 0.072, "reflectance_below_the_gap": 0.069, "electronic_polarisability_Å3_per_formula_unit": 8.19, "electronic_permittivity_tensor": [[2.93, -0.01, 0.05], [-0.01, 3.04, -0.02], [0.05, -0.02, 2.82]], "born_charges_e": [{"site": "Mn1", "mean": 2.53, "tensor": [[2.1, 0.11, -0.14], [0.07, 2.72, 0.28], [-0.25, 0.13, 2.77]]}, {"site": "Mn2", "mean": 2.47, "tensor": [[2.67, -0.28, 0.1], [-0.15, 2.05, -0.05], [0.26, -0.01, 2.7]]}, {"site": "Sn", "mean": 3.06, "tensor": [[3.26, -0.14, 0.28], [-0.11, 3.09, -0.22], [0.32, -0.15, 2.84]]}, {"site": "F1", "mean": -1.47, "tensor": [[-1.44, 0.63, -0.36], [0.76, -1.58, -0.22], [-0.41, -0.16, -1.39]]}, {"site": "F2", "mean": -1.41, "tensor": [[-1.85, -0.44, 0.46], [-0.63, -1.16, -0.07], [0.4, -0.14, -1.23]]}, {"site": "F3", "mean": -1.36, "tensor": [[-1.11, -0.14, -0.2], [-0.18, -1.42, 0.53], [-0.17, 0.45, -1.55]]}, {"site": "F4", "mean": -1.33, "tensor": [[-1.24, 0.18, -0.16], [0.21, -1.33, -0.14], [-0.15, -0.07, -1.41]]}]}, "structure": {"cell": {"a": 5.192, "b": 5.552, "c": 6.847, "alpha": 71.22, "beta": 70.49, "gamma": 89.35}, "sites": [["Mn", "1a", 0, 0, 0], ["Mn", "1e", 0.5, 0.5, 0], ["Sn", "2i", 0.2253, 0.7336, 0.5615], ["F", "2i", 0.0246, 0.9883, 0.3095], ["F", "2i", 0.173, 0.4597, 0.3108], ["F", "2i", 0.2303, 0.3664, 0.8691], ["F", "2i", 0.3569, 0.8411, 0.8656]], "relaxed_in": "r²SCAN+U (U = 1.7 eV on Mn)", "starting_structure": "a calculated one from the Alexandria database"}, "ground_state": {"method": "r²SCAN+U", "program": "dft", "energy_above_hull_meV_per_atom": 18, "magnetic_order": "antiferromagnetic"}, "run_times": {"this_property": ["HSE06 single point (24 atoms, 9 k-points, spin-polarised): 24 s on 16 vCPUs (AMD EPYC).", "HSE06 DFPT permittivity and Born charges with their ground state (24 atoms, 9 k-points, further k-points of its own for the field's response, spin-polarised): 4.6 min on 32 vCPUs (AMD EPYC).", "Together these used 2.6 vCPU-hours."]}}